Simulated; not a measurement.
{"film": "amorphous In–Mg oxide (In:Mg = 5:1)", "defect": "one added H", "series": "Added H atoms in amorphous In–Mg oxide (In:Mg = 5:1), from site to site", "method": "Plane-wave PAW DFT in our DFT code, at the one k-point (¼, ¼, ¼) and at the film's own fixed lattice. r²SCAN found the structures, with the middle of a smooth cutoff at 330 eV in the searches and then at 540 eV. HSE06, DD-PBE0 and HISS are single points at those structures, at 510 eV. DD-PBE0 has 1/ε∞ = 0.254 of exact exchange, by the film's calculated ε∞, and HISS is a double range-separated hybrid. An even number of electrons was relaxed without spin, and then tested for a lower magnetic state in r²SCAN, but in the hybrids only at saddles with a narrow gap. \"HSE06, relaxed\" is no single point, but has each structure converged again in HSE06. At each charge DFT relaxed starting structures about the site, and for a full shell that stayed there a learned potential proposed more. The lowest form at the site was taken, which needn't be the lowest in the cell. Where hops were searched, it then settled, step by step, into any lower minimum that it reaches with its electrons kept, either over less than 0.2 eV or, if that minimum is no hop away, by a way no higher than its lowest hop. Values are for the settled form unless they say otherwise. H was searched throughout one sphere, of radius 3.5 Å about an O, so its forms lie at different places. At +1 it's a hydroxyl. At −1 it was searched as H⁻ on metal, and separately as a hydroxyl beside two electrons that metals trap within 4.2 Å of the H, and a level takes the lower of those in each method unless it says otherwise. That second search mostly began by drawing two metals together as the O between them made way, or by making room for a lone pair on any Sn, Sb or Ge. It had no learned potential, hops or settling, so how fast its form arises is unknown, and charge 0 wasn't started from it. A formation energy has the Fermi level at the conduction edge, counts O from ½O₂ and H from ½H₂ at rest, and has Kumagai and Oba's correction for a charge's images. A level (q/q′) is the Fermi level at which those charges tie. Levels are counted from the same method's conduction edge in the perfect cell, with its atoms at rest, so a negative one is in the gap and a positive one in the band. That edge is at Γ, from a 2×2×2 mesh. Electrons that spread over more than a quarter of the atoms are the band's, and give no value. Atoms' shares and charges, lengths and harmonic wavenumbers are r²SCAN's. A free energy adds the ideal gas and three modes for each atom that comes or goes, and no other change in the film's vibrations or edges. To see whether the glass itself had relaxed, each full shell's form was undone, with any missing O put back in the best of up to 25 holes. A form one hop away wasn't, and may include such a gain. It's the end of one of the lowest few hops, and others may end lower. A metal counts as bonded to O and to H within 2.65 and 2.45 Å for In and 2.65 and 2.45 Å for Mg. A bond to O is broken or made if it passes that by 0.15 Å on both sides. Coordinates are in Å from the O, the vacant site, the H or the middle of two H.", "film's_making": "The film is modelled by 6 cubic and periodic cells of 145 atoms, with no surface and no hydrogen of their own. They're fully oxidised (In at +3, Mg at +2), so no cation dopes them, and they have no carriers. A learned potential cooled each from a melt, at 30 K/ps from 1,900 to 700 K, at no pressure. Its cations began mixed at random, and cells so small can't show whether they would separate. 2 more of this film's cells were dropped for beginning to crystallise. r²SCAN relaxed the cells to zero pressure, though a cube keeps a shear stress, mostly of 1 to 2 GPa, and aged them: it put a vacancy (neutral, and +2) or a proton at each O, or a hydride beside each metal atom, relaxed, undid that and relaxed again, and kept forms that were over 0.04 eV lower with no O–O or metal–metal bond. A wider search can still find lower ones. A sputtered or ALD film isn't made so, and its structure may differ.", "known_errors": "A random sample of defects was repeated, across some tens of amorphous oxides of In or Sn with various other cations. At the same structures, 34 r²SCAN levels differed in VASP by 0.03 eV, and 70 formation energies by 0.05 (root mean squares; 2 and 4% of the gap). From each method's conduction edge, 136 levels lay on average 0.53 eV higher in r²SCAN than in the RPA with G₀W₀'s edge, and 0.38 higher in HSE06 (20 and 14% of G₀W₀'s gap). DD-PBE0's and HISS's differed from the RPA's by 2 and 4% of it (root mean squares), though their gaps are 19 and 23% wider. None of those was a one-electron level, or that of a hydroxyl's own search. At 16 sites in ten oxides with other cations than In, Ga and Zn, about 50% more starts were added to r²SCAN's search for a hydroxyl at −1. Fourteen kept their energy within 0.05 eV. One came out 0.09 eV higher, and one 0.74 lower, which lowers its level by about a third of r²SCAN's gap. The following tests are of the same methods in amorphous In–Ga–Zn oxides. At 34 sites r²SCAN's search was repeated with twice the effort and another seed. Of their 60 forms, 49 kept their energy within 0.05 eV. Seven came out lower, by up to 0.4 eV (about 30% of r²SCAN's gap), and four higher, by up to 0.75. Forms in five compositions were relaxed again in cells eight times as large, in r²SCAN at the lower cutoff and with no new search. Some bare vacancies then gave their electrons to the band, and fell by 0.4 to 1.5 eV (30% of r²SCAN's gap or more), so the small cell can hold forms that a film wouldn't. They were all three neutral ones whose filled level lay within 0.3 eV of the conduction edge, three of 13 from there to 0.7, and seven of nine at +1 within 0.6, but none of 13 deeper forms. With electrons kept at the defect, 39 levels moved by 0.05 eV (root mean square; 4% of that gap), and 81 formation energies by 0.06, but 20 others, in which more than five atoms move over 0.5 Å, by 0.18 (15%). Those tests were made before the hydroxyl was searched at −1. With about twice the starts its energy stayed within 0.05 eV at 17 of 24 sites, fell at six, by up to 0.3 eV (about 25% of r²SCAN's gap), and rose at one, by 0.4. A site then also starts from the whole cell's other minima, which lowered about one in eight, by a median of 0.3 eV and up to 1.2. Others may be missed by as much. In cells eight times as large, 20 forms with two electrons trapped beside one H were relaxed again too. Five of the nine whose filled level lay over r²SCAN's conduction edge or within 0.3 eV of it gave them to the band, but none of 11 deeper ones. With their electrons kept, their levels moved by 0.05 eV (root mean square; 3% of r²SCAN's gap). With the hydroxyl, 13 r²SCAN levels differed in VASP by 0.02 eV (2% of the gap), and 11 lay on average 0.57 eV over the RPA's, HSE06's 0.36 over, DD-PBE0's 0.04 under and HISS's 0.06 over (19, 12, 1 and 2% of G₀W₀'s gap). The correction for images puts its whole charge at the H, which by a model of two point charges lowers its level by about 0.02 eV.", "lab_check": "Nothing that this method gives for defects in this film has been checked against measurements. Against six measured amorphous oxides with Sn or Mg, HSE06's gaps were on average 31% too narrow, and HISS's and DD-PBE0's 12 and 15% off (root mean squares). What follows is of the same method in oxides of In, Ga and Zn alone. We found no measured thermodynamic level or formation energy of this defect in an amorphous film, so those and their trends with composition are unchecked. r²SCAN and HSE06 make H a shallow donor in crystalline ZnO, In₂O₃ and β-Ga₂O₃, as H or muonium is observed to be, while DD-PBE0 and HISS put its (+1/−1) level 0.3 eV under β-Ga₂O₃'s conduction edge. In dense amorphous InGaZnO₄ each method makes the lowest H⁺ stabler than the lowest H⁻ up to the conduction edge, in all eight cells, and in HSE06 no neutral atom was stable at any of 58 sites, as measured carriers and muons imply. A hydroxyl beside two trapped electrons, which was searched after that check, is stabler than the cell's lowest H⁺ at the edge in one of them in DD-PBE0 and HISS, and in none in r²SCAN or HSE06. With no bar set, H⁻'s filled level there (at the 50 or so sites where it stood out from the valence band) was on average 27% shallower in HSE06 than a measured state that grows with H but may be OH's, and 3 to 6% deeper in HISS and DD-PBE0. Five of hydrogen's harmonic wavenumbers in crystalline ZnO and In₂O₃ were 5.3% from measured ones in r²SCAN (root mean square, with the stretches' anharmonicity taken out), which just misses our bar of 5%. HSE06's gap of amorphous InGaZnO₄ is 21% under measured ones, and DD-PBE0's and HISS's are 8 to 9% over.", "cell": {"atoms": "In50 Mg10 O85", "side_Å": 12.32, "film's_density_g/cm³": 6.47}, "site": "cell 3, site 125, an O that was chosen at random, apart from its cell's others", "cell's_gap_eV": {"r²SCAN": 1.24, "HSE06": 2.15, "DD-PBE0": 2.88, "HISS": 3.07, "HSE06, relaxed": 2.15}, "calculated_static_permittivity_in_the_correction": 14.6, "charges": [{"charge": "+1", "starting_structures": "56, of which 14 went to another place or bonding", "hydrogen_is": "a hydroxyl", "hydrogen": [{"nearest_O_Å": 0.985, "next_O_Å": 1.77, "between_those_O_Å": 2.62, "nearest_O's_metals": "In at 2.19 Å (6 O), In at 2.22 Å (6 O), In at 2.26 Å (6 O)", "Bader_charge_e": 0.62}], "from_the_chosen_site_Å": 3.06, "film's_change": {"furthest_move": "O by 0.64 Å", "move_over_0.5_Å": "1 O and 2 In", "bonds_broken": "3 In–O and 1 Mg–O", "bonds_made": "5 In–O"}, "atoms_within_3.5_Å_xyz": "H 0.00 0.00 0.00; O 0.72 0.11 0.66; O -0.99 0.90 -1.16; In 0.68 2.25 1.10; In 0.65 0.78 -2.46; O -2.51 -1.37 0.10; In 0.54 -0.88 2.68; O -1.57 2.10 1.24; In 2.87 -0.33 0.32; In -2.61 0.32 1.27; O 2.33 -0.29 -1.84; O 0.04 -2.63 1.73; In -2.46 -0.32 -2.05; O -0.61 -0.59 -3.30; O -1.61 -0.51 2.98; O 0.56 3.33 -0.83; In -1.62 2.93 -0.98", "H's_wavenumbers_cm⁻¹": [3337, 1022, 745], "formation_energy_eV": {"r²SCAN": -1.0, "HSE06": -0.82, "DD-PBE0": -0.51, "HISS": -0.42, "HSE06, relaxed": -0.78}, "of_which_the_images'_correction_in_r²SCAN_eV": 0.12, "to_add_for_a_free_energy_eV": {"for its H, against 0.05 bar of H₂": {"100 °C": 0.43}}}, {"charge": "0", "searched_without": "any start from the hydroxyl beside trapped electrons, which with one electron may be a form too, and the lowest", "starting_structures": "2, of which 2 gave electrons to the conduction band", "no_form": "r²SCAN found none here, and the hybrids weren't tried."}, {"charge": "−1", "searched_as": "H⁻ on metal", "starting_structures": "45, of which 15 gave electrons to the conduction band and 7 went to another place or bonding", "hydrogen_is": "H on metal", "hydrogen": [{"nearest_O_Å": 2.557, "its_metals": "In at 2.07 Å (5 O), In at 2.10 Å (4 O), In at 2.42 Å (5 O)", "Bader_charge_e": -0.51}], "from_the_chosen_site_Å": 2.25, "film's_change": {"furthest_move": "O by 1.59 Å", "move_over_0.5_Å": "1 O and 1 In", "bonds_broken": "4 In–O", "bonds_made": "3 In–O"}, "atoms_within_3.5_Å_xyz": "H 0.00 0.00 0.00; In 1.74 -0.17 1.10; In 0.49 -0.97 -1.79; In -2.28 0.71 -0.40; O 1.61 -1.98 -0.21; O -1.72 -0.83 -1.79; O 1.57 0.81 -2.02; O 1.71 1.94 0.80; O -2.04 0.77 1.65; O 0.60 -1.58 2.25; Mg 0.84 2.53 -1.16; O -1.18 2.21 -1.52; In -0.78 -0.19 2.98", "H's_wavenumbers_cm⁻¹": [987, 911, 757], "highest_filled_Kohn–Sham_level_with_over_8%_on_H,_where_near_or_over_the_valence_edge_eV": {"r²SCAN": -1.07, "HSE06": -1.8, "DD-PBE0": -2.51, "HISS": -2.57, "HSE06, relaxed": -1.84}, "formation_energy_eV": {"r²SCAN": 1.52, "HSE06": 1.49, "DD-PBE0": 1.16, "HISS": 1.16, "HSE06, relaxed": 1.46}, "of_which_the_images'_correction_in_r²SCAN_eV": 0.1, "to_add_for_a_free_energy_eV": {"for its H, against 0.05 bar of H₂": {"100 °C": 0.28}}}, {"charge": "−1", "searched_as": "a hydroxyl beside two trapped electrons", "starting_structures": "94, of which 70 gave electrons to the conduction band, 7 trapped their charge elsewhere in the film and 6 went to another place or bonding", "hydrogen_is": "a hydroxyl", "hydrogen": [{"nearest_O_Å": 1.001, "next_O_Å": 1.48, "between_those_O_Å": 2.45, "nearest_O's_metals": "In at 2.15 Å (6 O), In at 2.15 Å (5 O)", "Bader_charge_e": 0.63}], "trapped_electrons": {"of_the_highest_filled_level": "In with 4 O has 19% (and gains 0.59 e), In with 4 O has 19% (and gains 0.54 e)", "closest_of_those_metals": "In–In at 2.81 Å, against 3.83 in the perfect film"}, "from_the_chosen_site_Å": 3.02, "film's_change": {"furthest_move": "O by 2.38 Å", "move_over_0.5_Å": "4 O and 4 In", "bonds_broken": "9 In–O", "bonds_made": "8 In–O"}, "atoms_within_3.5_Å_xyz": "H 0.00 0.00 0.00; O 0.86 -0.06 0.51; O -1.37 0.37 -0.40; In -1.29 1.71 1.20; In 2.52 -0.13 -0.85; In 1.08 -1.70 1.88; In -2.48 -1.23 0.39; O -1.05 -1.93 1.97; O 1.69 -1.80 -1.75; In -1.82 0.23 -2.42; O -1.46 -2.71 -0.87; O -0.20 3.24 -0.11; O 3.00 -0.88 1.31; O 2.73 1.94 -0.70", "H's_wavenumbers_cm⁻¹": [2896, 1181, 1045], "trapped_electrons'_Kohn–Sham_level_eV": {"r²SCAN": -0.63, "HSE06": -1.21, "DD-PBE0": -1.9, "HISS": -1.81, "HSE06, relaxed": -1.28}, "formation_energy_eV": {"r²SCAN": 1.47, "HSE06": 1.19, "DD-PBE0": 0.87, "HISS": 0.85, "HSE06, relaxed": 1.18}, "of_which_the_images'_correction_in_r²SCAN_eV": 0.08, "relaxed_at_+1,_in_r²SCAN_at_the_lower_cutoff": {"over_the_form_given_at_+1_eV": 0.17, "film's_furthest_atom_from_its_first_place_Å": 0.85}}], "level_(+1/−1)_from_the_conduction_edge_eV": {"r²SCAN": 1.23, "HSE06": 1.0, "DD-PBE0": 0.69, "HISS": 0.64, "HSE06, relaxed": 0.98}, "that_level_with_each_form_at_−1_eV": {"searched as H⁻ on metal": {"r²SCAN": 1.26, "HSE06": 1.15, "DD-PBE0": 0.84, "HISS": 0.79, "HSE06, relaxed": 1.12}, "searched as a hydroxyl beside two trapped electrons": {"r²SCAN": 1.23, "HSE06": 1.0, "DD-PBE0": 0.69, "HISS": 0.64, "HSE06, relaxed": 0.98}}, "stable_charge_at_the_conduction_edge,_before_any_hop": {"r²SCAN": "+1", "HSE06": "+1", "DD-PBE0": "+1", "HISS": "+1", "HSE06, relaxed": "+1"}, "those_methods_agree_on_it": true, "notes": ["In the first form at −1, the film doesn't go back once the defect is undone, but in r²SCAN stays 0.21 eV over where it began.", "In the second form at −1, a start whose charge was trapped further off, and so doesn't count as this defect's, lay 0.5 eV lower in the search."], "note_on_the_runs": "A run of rough relaxations has up to four, with the time of all and the steps of the longest.", "run_times": ["rough r²SCAN relaxations of a search, in our DFT code, 59 runs (145 to 146 atoms): 95 to 1,556 s each on 4 vCPUs (AMD EPYC, Intel Xeon).", "relaxations with a learned potential, and not DFT, 2 runs (146 atoms): 7 s each on one shared H100.", "r²SCAN relaxation and single point, in our DFT code, 6 runs (145 to 146 atoms): 116 to 419 s each on 8 vCPUs (AMD EPYC, Intel Xeon).", "single points in HSE06, DD-PBE0, HISS, with the search for lower states, in our DFT code, 4 runs (145 to 146 atoms): 36 to 66 s each on one H100.", "HSE06 relaxation and single point, in our DFT code, 4 runs (145 to 146 atoms): 26 to 30 s each on one H100.", "r²SCAN force constants by finite differences, in our DFT code, 3 runs (146 atoms): 367 to 746 s each on 8 vCPUs (Intel Xeon).", "the molecule H₂ in each method, in our DFT code (2 atoms): 42 s on one H200.", "single points in r²SCAN, HSE06, DD-PBE0, HISS, with the search for lower states, in our DFT code (145 atoms): 125 s on one H100.", "single points in HSE06, with the search for lower states, in our DFT code (145 atoms): 32 s on one H100."]}